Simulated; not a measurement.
{"formula": "C20H16Cd2N10O16", "space_group": "P-1", "property": "spin–orbit splittings at the band edges", "method": {"name": "r²SCAN with spin–orbit coupling", "program": "dft", "known_error": "In our tests on 11 semiconductors with no atom heavier than tellurium, r²SCAN's split-off energies were typically 5% under the measured ones (in Carrier and Wei, arXiv:cond-mat/0403409), while its gaps are usually too narrow, and its spin splittings have had only one test against measurement (Sakano et al., arXiv:1205.3005)."}, "notes": ["The bands, and so the gap, were made self-consistent with spin–orbit coupling, with no atom moved.", "The crystal has an inversion, which with time reversal keeps every level twofold, so no band's spins are split.", "Coordinates of k are in the reciprocal axes of the conventional cell.", "The remaining notes are on the crystal's structure and ground state.", "The gap in r²SCAN+rVV10 is typically 20 to 30% too narrow, by our tests."], "structure": {"cell": {"a": 4.744, "b": 10.166, "c": 13.267, "alpha": 101.53, "beta": 95.38, "gamma": 94.33}, "sites": [["Cd", "2i", 0.2123, 0.1434, 0.0784], ["C", "2i", 0.0176, 0.6244, 0.7353], ["C", "2i", 0.0073, 0.7927, 0.1486], ["C", "2i", 0.0431, 0.1703, 0.6353], ["C", "2i", 0.1403, 0.7414, 0.3213], ["C", "2i", 0.1744, 0.1128, 0.7998], ["C", "2i", 0.1542, 0.7178, 0.2159], ["C", "2i", 0.2041, 0.0996, 0.6959], ["C", "2i", 0.3282, 0.0199, 0.8541], ["C", "2i", 0.3342, 0.2805, 0.3165], ["C", "2i", 0.4383, 0.427, 0.4932], ["O", "2i", 0.0398, 0.7777, 0.0535], ["O", "2i", 0.1006, 0.7975, 0.5278], ["O", "2i", 0.2285, 0.9827, 0.9315], ["O", "2i", 0.2751, 0.5525, 0.0851], ["O", "2i", 0.271, 0.0947, 0.493], ["O", "2i", 0.4456, 0.693, 0.9362], ["O", "2i", 0.4513, 0.0227, 0.1802], ["O", "2i", 0.4945, 0.4214, 0.7624], ["N", "2i", 0.0595, 0.4435, 0.36], ["N", "2i", 0.0724, 0.1545, 0.5268], ["N", "2i", 0.1455, 0.2735, 0.2344], ["N", "2i", 0.2852, 0.3818, 0.3912], ["N", "2i", 0.324, 0.6114, 0.177], ["H", "2i", 0.1927, 0.6011, 0.7846], ["H", "2i", 0.2619, 0.6854, 0.3676], ["H", "2i", 0.2926, 0.4188, 0.5512], ["H", "2i", 0.3468, 0.0306, 0.6604], ["H", "2i", 0.3079, 0.7098, 0.9873], ["H", "2i", 0.3925, 0.6388, 0.5017], ["H", "2i", 0.4803, 0.3928, 0.0596], ["H", "2i", 0.499, 0.2146, 0.3241]], "relaxed_in": "r²SCAN+rVV10", "starting_structure": "a measured one from the Crystallography Open Database"}, "values": {"r²SCAN_gap_without_the_coupling_eV": 2.28, "r²SCAN_gap_with_the_coupling_eV": 2.28, "valence_top_at": "zone-boundary point k = (0, 0.5, 0)", "conduction_bottom_at": "zone-boundary point k = (0, 0, 0.5)", "valence_spin_splitting_meV": 0, "valence_spin_splitting_coefficient_α_eV_Å": 0, "conduction_spin_splitting_meV": 0, "conduction_spin_splitting_coefficient_α_eV_Å": 0}, "ground_state": {"method": "r²SCAN+rVV10", "program": "dft", "energy_above_hull_meV_per_atom": 388, "magnetic_order": "none"}, "notes_on_the_results": {"notes": ["Without the coupling, neither edge is a threefold level that lies clear of the other bands, so no split-off energy is given.", "The remaining notes are on the crystal's structure and ground state.", "Its volume ends 6% smaller than in the measured structure from which it began. The calculation leaves out thermal and zero-point expansion."]}, "run_times": {"this_property": ["r²SCAN single point, 2 runs (64 atoms): 10 s (16 k-points) and 24 s (72 k-points) on 16 vCPUs (AMD EPYC).", "r²SCAN single point with band energies, 2 runs (64 atoms, 16 k-points): 22 s (bands at 37 k-points) and 30 s (bands at 75 k-points) on 16 vCPUs (AMD EPYC).", "r²SCAN+SOC single point with band energies (64 atoms, 16 k-points, with a search for the band edges over many further k-points): 31 s on 16 vCPUs (AMD EPYC).", "Together these used 31 vCPU-minutes."]}}